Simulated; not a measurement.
{"molecule": "Zr(tBu)(OMe)3", "what": "The cross section and rate for the ionisation of (tert-butyl)trimethoxozirconium by electrons, with its polarisability, in the gas", "formula": "C7H18O3Zr", "ligands": {"tBu": "tert-butyl", "OMe": "methoxo"}, "about": "Each species is calculated as one molecule in vacuum, in its lowest form found. Molecules are chosen to fill series, and some have never been made.", "series": ["The ions of M(tBu)(OMe)3, in the gas", "The ions of Zr(OMe)3X, in the gas"], "method": {"structure": "The lowest form found of the neutral, a singlet, from starts that the learned potential OrbMol-v2 proposed. It was relaxed in ωB97X-D3(BJ), in PySCF.", "cross_section": "The binary-encounter-Bethe (BEB) model of Kim and Rudd (Phys. Rev. A 50, 3954), a formula with no fitted constant, on the binding and kinetic energies of Hartree–Fock orbitals from PySCF 2.15.1. Those are in def2-TZVP. The level with the largest share (100%) of the orbital that ωB97X-D3(BJ)'s ion lacks is moved to ωB97M-V's vertical ionisation energy, as is any that lies above that, and the others keep Hartree–Fock's energies, which are often too deep. The rates depend strongly on those levels, so they're rougher than the peak. It's the total over all the ions that a collision gives, but leaves out excitation followed by autoionisation. Orbitals of like energies are listed together. Atoms beyond Ne have that basis uncontracted, and SBKJC core potentials, after Huo and Kim (Chem. Phys. Lett. 319, 576). Ionisation from those cores is left out.", "on_G₀W₀'s_levels": "The same sum, on ωB97X-D3(BJ)'s orbitals in that basis, with their binding energies from PySCF's G₀W₀ (density-fitted, by analytic continuation), and with no level moved. Each estimates a band of the photoelectron spectrum, without spin–orbit coupling, though beyond about 20 eV a real band often breaks up into satellites. Levels that DFT puts deeper than 40 eV only keep DFT's energies, and are marked so. A level's make-up is Löwdin's, in the free atoms' orbitals.", "dipole_and_polarisability": "ωB97M-V without its VV10 term, in PySCF, with all electrons in x2c-TZVPPall and diffuse functions. The polarisability is the electronic part alone, from the dipole in small static fields."}, "checks_against_measurements": ["On 1 measured peak cross section of a transition metal's compound, BEB on Hartree–Fock's levels is off by 0.30 Å² (2.0%), but that is too few to judge. BEB on G₀W₀'s levels is off by 9.7%.", "The rates, and the cross sections away from the peak, aren't checked.", "On 23 measured first photoelectron bands of transition metals' compounds (mostly closed shells), G₀W₀ is off by a mean of 0.25 eV (2.6%) and at most 0.7 eV, which passes the limit of 5% that was set beforehand. Their deeper levels aren't checked.", "On 16 measured polarisabilities (of hydrides, halides, three metallocenes and OsO4), ωB97M-V is off by a mean of 0.31 Å³ (3.6%), which passes the limit of 6% that was set beforehand, as do its trends. It had no case like this one, so this counts as unchecked."], "vertical_ionisation_energy_eV": {"ωB97M-V": 7.62, "PBE0-D3(BJ)": 7.45, "r²SCAN-D4": 7.26, "B2GP-PLYP-D3(BJ)": 7.53}, "Hartree–Fock_orbitals_[binding_eV,kinetic_eV,electrons]": [[8.7, 35.6, 2, "moved to the ionisation energy"], [11.6, 53.8, 2], [11.9, 50.4, 6], [12.2, 35.9, 4], [12.3, 45.5, 4], [13.6, 28.1, 2], [14.2, 26.6, 4], [15.7, 25.9, 4], [16.2, 24.6, 2], [16.3, 45.1, 4], [16.6, 34.9, 8], [16.9, 41.7, 4], [16.9, 49.1, 2], [19.5, 35.1, 2], [24.4, 43.9, 6], [24.8, 34.5, 4], [28.6, 34.6, 2], [35.1, 69.9, 6], [41.2, 41.1, 2], [42.1, 42.4, 4], [68.6, 27.7, 2], [305.6, 436.0, 14], [558.6, 794.4, 6]], "BEB_cross_section_Å²": {"8 eV": 0.0865, "10 eV": 0.57, "12 eV": 1.05, "15 eV": 3.35, "20 eV": 8.94, "30 eV": 17.8, "50 eV": 25.7, "70 eV": 27.7, "100 eV": 27.5, "200 eV": 22.3, "500 eV": 13.3, "1000 eV": 8.13}, "its_peak": {"eV": 80, "Å²": 27.9}, "BEB_rate_coefficient_for_Maxwellian_electrons_m³_per_s": {"kT = 2 eV": {"value": 7.9e-16, "with_the_methods'_highest_and_lowest_ionisation_energies": [7.9e-16, 9.5e-16]}, "kT = 3 eV": {"value": 5.4e-15, "with_the_methods'_highest_and_lowest_ionisation_energies": [5.4e-15, 6e-15]}, "kT = 5 eV": {"value": 3.4e-14, "with_the_methods'_highest_and_lowest_ionisation_energies": [3.4e-14, 3.5e-14]}, "kT = 10 eV": {"value": 1.8e-13, "with_the_methods'_highest_and_lowest_ionisation_energies": [1.8e-13, 1.8e-13]}}, "on_G₀W₀'s_levels": {"G₀W₀_levels_[binding_eV,kinetic_eV,electrons,make-up]": [[7.8, 37.0, 2, "54% C 2p"], [10.1, 57.6, 2, "76% O 2p"], [10.5, 53.2, 6, "68% O 2p"], [11.0, 48.9, 4, "55% O 2p"], [11.3, 35.3, 4, "71% C 2p, 23% H 1s"], [12.7, 28.8, 2, "56% C 2p, 42% H 1s"], [13.2, 27.2, 4, "60% C 2p, 37% H 1s"], [14.5, 26.7, 4, "67% C 2p, 28% H 1s"], [14.8, 26.1, 2, "64% C 2p, 25% H 1s"], [15.0, 44.0, 4, "37% C 2p, 36% O 2p"], [15.3, 33.4, 8, "48% C 2p, 24% O 2p"], [15.3, 43.0, 4, "40% O 2p, 33% C 2p"], [15.4, 49.4, 2, "50% O 2p, 27% C 2p"], [17.3, 36.1, 2, "41% C 2p, 29% C 2s"], [21.7, 45.9, 6, "35% C 2s, 32% H 1s"], [21.8, 35.3, 4, "48% C 2s, 34% H 1s"], [24.4, 35.3, 2, "64% C 2s, 21% H 1s"], [29.8, 70.6, 6, "61% O 2s"], [36.6, 41.0, 6, "92% Zr 4p"], [60.3, 27.7, 2, "96% Zr 4s", "DFT's"], [279.6, 435.6, 14, "99% C 1s", "DFT's"], [522.4, 793.8, 6, "100% O 1s", "DFT's"]], "BEB_cross_section_Å²": {"8 eV": 0.0393, "10 eV": 0.484, "12 eV": 1.75, "15 eV": 4.84, "20 eV": 12.0, "30 eV": 22.0, "50 eV": 30.4, "70 eV": 32.3, "100 eV": 31.6, "200 eV": 25.3, "500 eV": 15.0, "1000 eV": 9.11}, "its_peak": {"eV": 76, "Å²": 32.4}, "BEB_rate_coefficient_for_Maxwellian_electrons_m³_per_s": {"kT = 2 eV": 1e-15, "kT = 3 eV": 7.3e-15, "kT = 5 eV": 4.4e-14, "kT = 10 eV": 2.2e-13}, "agreement": "Its first level, at 7.81 eV, is 2% above ωB97M-V's vertical ionisation energy. Its peak is 16% above that on Hartree–Fock's levels, and its rate at kT = 3 eV is 34% above theirs."}, "in_ωB97M-V": {"dipole_moment_D": 1.88, "mean_polarisability_Å³": 22.3}, "atoms_in_ωB97X-D3(BJ)_Å": "Zr 0.000 0.000 0.000; C -1.294 -2.412 1.412; C -1.647 -0.940 1.175; C -2.943 -0.820 0.366; C -1.773 -0.194 2.508; H -2.086 -2.929 1.991; H -0.354 -2.522 1.979; H -1.177 -2.964 0.462; H -3.801 -1.269 0.907; H -2.869 -1.336 -0.607; H -3.205 0.234 0.164; H -2.581 -0.622 3.136; H -2.010 0.874 2.360; H -0.841 -0.249 3.098; C 0.150 -1.650 -2.880; O 0.032 -0.999 -1.651; H 0.123 -0.926 -3.714; H -0.681 -2.364 -3.019; H 1.099 -2.212 -2.940; C -0.830 3.192 -0.397; O -0.550 1.840 -0.197; H -1.741 3.483 0.155; H -0.994 3.407 -1.468; H 0.003 3.825 -0.041; C 2.761 -0.376 1.810; O 1.563 -0.245 1.106; H 2.601 -0.956 2.736; H 3.520 -0.900 1.203; H 3.164 0.613 2.090", "run_times": ["ωB97X-D3(BJ) relaxations of a neutral species, with its vibrations, and its single points in four functionals and with spin–orbit coupling, and its ions at that structure, its Hartree–Fock orbitals and its dipole in small fields, in PySCF (29 atoms): 1,513 s on 16 vCPUs (AMD EPYC).", "ωB97X-D3(BJ) single points of a neutral and its cation, with the neutral's Hartree–Fock orbitals and G0W0 levels, in PySCF (29 atoms): 289 s on 16 vCPUs (Intel Xeon)."]}